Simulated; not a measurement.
{"formula": "La8Ge5Te", "space_group": "I-4", "property": "a calculation that gave no result", "of": {"calculation": "the spins' linear response", "settings": {"transition": "Curie", "functional": "r2SCAN"}}, "method": {"name": "the spins' linear response, for the crystal as relaxed in r²SCAN", "program": "dft"}, "caution": "The crystal's structure or ground state is in some doubt; see the notes after the results.", "structure": {"cell": {"a": 9.462, "c": 9.384}, "sites": [["La", "8g", 0.0659, 0.312, 0.9363], ["La", "8g", 0.0716, 0.1706, 0.3125], ["Ge", "2a", 0, 0, 0], ["Ge", "8g", 0.1293, 0.2492, 0.6243], ["Te", "2c", 0, 0.5, 0.25]], "relaxed_in": "r²SCAN", "starting_structure": "a calculated one from the Alexandria database"}, "ground_state": {"method": "r²SCAN", "program": "dft", "energy_above_hull_meV_per_atom": 20, "magnetic_order": "ferromagnetic", "kind_of_order_is_decided_in_this_method": false}, "notes_on_the_results": {"notes": ["The calculation in r²SCAN gave no ordering temperature. In this calculation the moments die, so there is nothing to couple.", "The remaining notes are on the crystal's structure and ground state.", "The magnetic order is undecided, since the lowest states are too close to rank with confidence. DFT often gives a metal weak moments that the real one lacks, so this one's may not be real."]}, "run_times": {"this_calculation": ["r²SCAN single point (14 atoms, 32 k-points, spin-polarised, light settings): 37 s on 4 vCPUs (AMD EPYC)."]}}